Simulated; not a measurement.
{"material": "AgMg(110) on PtCoO₂(01−12) (delafossite structure)", "family": "metal films on ceramics with which they would react", "design": {"metal": "AgMg(110)", "substrate": "PtCoO2(01-12)"}, "interface": "AgMg(110) on PtCoO₂(01−12) (delafossite structure)", "metal_structure": "caesium chloride", "model": "A clean film on a clean face, at 0 K. It is strained to a common cell with at least six of its atoms to a layer, and never to a smaller one or a multiple of that, even where the two lattices match, so it usually meets the face at many different sites. The work of adhesion is the work to part them, or twice the metal's surface energy if that is less. The contact angle follows from it by the Young–Dupré equation.", "method": "r²SCAN+rVV10 with PAW at 450 eV, in the DFT code. The learned potential PET-MAD searched for the face's reconstruction and the film's placing, and DFT relaxed the lowest that it found, with the ceramic's lower half held and the film's outer layers rigid. There is no dipole correction. Each material's crystal and surface energy, and an insulator's band edges, were calculated once beforehand, and aren't among this design's timed runs.", "check_against_measurements": {"summary": "This method failed its check. On 45 pairs that would react, changes in the work of adhesion were 1.3 J/m² from those of liquid drops, mostly read at second hand, where 0.45 was allowed and predicting none gives 0.94. Under half of the large changes had the right sign. The drops' works were divided by 0.78, for temperature. A real drop lies on the products of its reaction, while this film lies on the unreacted crystal. The angle was not scored, and the height and any barrier are unchecked.", "properties": {}}, "known_limit": "The work to part is the strained film's, while the metal's surface energy is the unstrained one. The contact angle, the cap on the work of adhesion and any interface energy therefore mix the two, and may be biased where the strain changes the film's area by over 5%, as it does in this cell. The size of that bias wasn't calculated. There is no Hubbard U, and no spin unless the metal is a magnet, so the oxide's metal ions at the cut face may be poorly described.", "warnings": ["The film is perfectly ordered, and none of its elements is let gather at a face. Its contact angle is only formal."], "work_of_adhesion_J_per_m2": 2.18, "work_to_part_J_per_m2": 2.25, "work_to_part_before_sides_relax_J_per_m2": 2.54, "work_to_part_by_PET_MAD_J_per_m2": 2.03, "given_back_as_sides_relax_J_per_m2": {"film": 0.12, "ceramic": 0.18}, "contact_angle_degrees": 0, "metal_surface_energy_J_per_m2": 1.09, "ceramic_surface_energy_mean_of_both_faces_J_per_m2": 1.89, "first_layer_above_highest_ceramic_atom_angstrom": 1.8, "first_layer_to_nearest_ceramic_atom": {"Ag–O": {"least_angstrom": 2.51, "mean_angstrom": 2.83, "film_atoms": 6, "film_atoms_near_the_least": 3, "near_means_within_angstrom": 0.35}, "Ag–Co": {"least_angstrom": 2.64, "mean_angstrom": 3.34, "film_atoms": 6, "film_atoms_near_the_least": 3, "near_means_within_angstrom": 0.35}, "Ag–Pt": {"least_angstrom": 2.78, "mean_angstrom": 3.47, "film_atoms": 6, "film_atoms_near_the_least": 3, "near_means_within_angstrom": 0.35}, "Mg–O": {"least_angstrom": 1.93, "mean_angstrom": 2.33, "film_atoms": 6, "film_atoms_near_the_least": 3, "near_means_within_angstrom": 0.35}, "Mg–Co": {"least_angstrom": 2.59, "mean_angstrom": 2.74, "film_atoms": 6, "film_atoms_near_the_least": 5, "near_means_within_angstrom": 0.35}, "Mg–Pt": {"least_angstrom": 2.61, "mean_angstrom": 2.78, "film_atoms": 6, "film_atoms_near_the_least": 6, "near_means_within_angstrom": 0.35}}, "in_the_top_angstrom_of_a_cell_of_the_bare_face": "1 O, 1 Co and 1 Pt", "area_angstrom2": 86.3, "film_principal_strains": [0.0078, -0.0663], "angle_as_laid_between_film_shortest_in_plane_bond_and_face_shortest_repeat_degrees": 33.2, "k_mesh": [4, 2, 1], "crystals": ["PtCoO₂ is indexed in R-3m, with a = 2.811 Å, c = 17.763 Å, as DFT relaxed it. It started from the Materials Project's entry mp-19210, which PET-MAD relaxed first.", "AgMg is indexed in Pm-3m, with a = 3.288 Å, as DFT relaxed it. It started from the Crystallography Open Database's entry 1509456, which PET-MAD relaxed first."], "structure_relaxed_by_PET_MAD": {"cell_angstrom": [[0.0, 6.14, 0.0], [-14.057, 0.0, 0.0], [0.0, 0.0, 28.154]], "elements": ["O", "O", "O", "O", "O", "Co", "Co", "Co", "Co", "Co", "Pt", "Pt", "Pt", "Pt", "Pt", "O", "O", "O", "O", "O", "O", "O", "O", "O", "O", "Co", "Co", "Co", "Co", "Co", "Pt", "Pt", "Pt", "Pt", "Pt", "O", "O", "O", "O", "O", "O", "O", "O", "O", "O", "Co", "Co", "Co", "Co", "Co", "Pt", "Pt", "Pt", "Pt", "Pt", "O", "O", "O", "O", "O", "O", "O", "O", "O", "O", "Co", "Co", "Co", "Co", "Co", "Pt", "Pt", "Pt", "Pt", "Pt", "O", "O", "O", "O", "O", "Mg", "Mg", "Mg", "Mg", "Mg", "Mg", "Ag", "Ag", "Ag", "Ag", "Ag", "Ag", "Mg", "Mg", "Mg", "Mg", "Mg", "Mg", "Ag", "Ag", "Ag", "Ag", "Ag", "Ag", "Mg", "Mg", "Mg", "Mg", "Mg", "Mg", "Ag", "Ag", "Ag", "Ag", "Ag", "Ag", "Mg", "Mg", "Mg", "Mg", "Mg", "Mg", "Ag", "Ag", "Ag", "Ag", "Ag", "Ag"], "positions_angstrom": [[-11.246, 3.188, 5.5], [-8.435, 3.188, 5.5], [-5.624, 3.188, 5.5], [-2.812, 3.188, 5.5], [-0.001, 3.188, 5.5], [-9.841, 4.258, 6.016], [-7.029, 4.258, 6.016], [-4.218, 4.258, 6.016], [-1.407, 4.258, 6.016], [-12.652, 4.258, 6.016], [-11.246, 1.312, 6.072], [-8.435, 1.312, 6.072], [-5.624, 1.312, 6.072], [-2.812, 1.312, 6.072], [-0.001, 1.312, 6.072], [-11.246, 5.479, 6.495], [-8.435, 5.479, 6.495], [-5.623, 5.479, 6.495], [-2.812, 5.479, 6.495], [-0.001, 5.479, 6.495], [-9.84, 3.852, 7.828], [-7.028, 3.852, 7.828], [-4.217, 3.852, 7.828], [-1.406, 3.852, 7.828], [-12.651, 3.852, 7.828], [-11.245, 5.004, 8.325], [-8.434, 5.004, 8.325], [-5.623, 5.004, 8.325], [-2.811, 5.004, 8.325], [0.0, 5.004, 8.325], [-9.839, 1.933, 8.358], [-7.028, 1.933, 8.358], [-4.217, 1.933, 8.358], [-1.405, 1.933, 8.358], [-12.651, 1.933, 8.358], [-9.84, 0.008, 8.867], [-7.028, 0.008, 8.867], [-4.217, 0.008, 8.867], [-1.406, 0.008, 8.867], [-12.651, 0.008, 8.867], [-11.248, 4.506, 10.157], [-8.434, 4.496, 10.156], [-5.62, 4.507, 10.158], [-2.807, 4.51, 10.166], [-0.004, 4.509, 10.166], [-9.837, 5.639, 10.691], [-7.032, 5.64, 10.691], [-4.213, 5.648, 10.696], [-1.406, 5.656, 10.716], [-12.656, 5.647, 10.697], [-11.244, 2.568, 10.657], [-8.435, 2.557, 10.655], [-5.625, 2.568, 10.658], [-2.818, 2.571, 10.67], [-14.05, 2.57, 10.671], [-11.241, 0.649, 11.188], [-8.435, 0.642, 11.218], [-5.629, 0.65, 11.189], [-2.815, 0.656, 11.231], [0.004, 0.655, 11.234], [-9.832, 5.122, 12.538], [-7.034, 5.123, 12.54], [-4.217, 5.148, 12.537], [-1.406, 5.16, 12.603], [-12.65, 5.147, 12.538], [-11.239, 0.136, 13.039], [-8.434, 0.134, 13.09], [-5.627, 0.138, 13.04], [-2.849, 0.179, 13.121], [0.036, 0.176, 13.121], [-9.82, 3.182, 13.034], [-7.053, 3.181, 13.034], [-4.241, 3.217, 13.055], [-1.407, 3.182, 13.018], [-12.629, 3.215, 13.056], [-9.842, 1.254, 13.621], [-7.032, 1.254, 13.619], [-4.293, 1.296, 13.65], [-1.407, 1.283, 13.605], [-12.579, 1.291, 13.65], [-19.885, 7.898, 15.104], [-15.491, 7.92, 15.467], [-25.119, 7.89, 15.101], [-20.178, 4.71, 15.117], [-15.478, 4.856, 14.999], [-24.862, 4.698, 15.119], [-22.52, 6.27, 15.753], [-17.779, 6.202, 15.77], [-13.188, 6.206, 15.776], [-22.512, 9.43, 15.619], [-17.724, 9.536, 15.777], [-13.246, 9.528, 15.772], [-22.518, 7.867, 17.99], [-17.829, 7.866, 17.991], [-13.152, 7.865, 17.994], [-22.518, 4.774, 18.001], [-17.881, 4.794, 18.082], [-13.099, 4.791, 18.079], [-20.171, 6.34, 17.563], [-15.492, 6.277, 17.712], [-24.868, 6.338, 17.567], [-20.191, 9.371, 17.588], [-15.49, 9.452, 17.765], [-24.848, 9.368, 17.584], [-20.168, 7.859, 20.329], [-15.482, 7.859, 20.329], [-24.854, 7.859, 20.329], [-20.168, 4.79, 20.329], [-15.482, 4.79, 20.329], [-24.854, 4.79, 20.329], [-22.511, 6.324, 20.329], [-17.825, 6.324, 20.329], [-13.14, 6.324, 20.329], [-22.511, 9.394, 20.329], [-17.825, 9.394, 20.329], [-13.14, 9.394, 20.329], [-22.511, 7.859, 22.654], [-17.825, 7.859, 22.654], [-13.14, 7.859, 22.654], [-22.511, 4.79, 22.654], [-17.825, 4.79, 22.654], [-13.14, 4.79, 22.654], [-20.168, 6.324, 22.654], [-15.482, 6.324, 22.654], [-24.854, 6.324, 22.654], [-20.168, 9.394, 22.654], [-15.482, 9.394, 22.654], [-24.854, 9.394, 22.654]]}, "structure_relaxed_by_DFT": {"cell_angstrom": [[0.0, 6.14, 0.0], [-14.057, 0.0, 0.0], [0.0, 0.0, 28.154]], "elements": ["O", "O", "O", "O", "O", "Co", "Co", "Co", "Co", "Co", "Pt", "Pt", "Pt", "Pt", "Pt", "O", "O", "O", "O", "O", "O", "O", "O", "O", "O", "Co", "Co", "Co", "Co", "Co", "Pt", "Pt", "Pt", "Pt", "Pt", "O", "O", "O", "O", "O", "O", "O", "O", "O", "O", "Co", "Co", "Co", "Co", "Co", "Pt", "Pt", "Pt", "Pt", "Pt", "O", "O", "O", "O", "O", "O", "O", "O", "O", "O", "Co", "Co", "Co", "Co", "Co", "Pt", "Pt", "Pt", "Pt", "Pt", "O", "O", "O", "O", "O", "Mg", "Mg", "Mg", "Mg", "Mg", "Mg", "Ag", "Ag", "Ag", "Ag", "Ag", "Ag", "Mg", "Mg", "Mg", "Mg", "Mg", "Mg", "Ag", "Ag", "Ag", "Ag", "Ag", "Ag", "Mg", "Mg", "Mg", "Mg", "Mg", "Mg", "Ag", "Ag", "Ag", "Ag", "Ag", "Ag", "Mg", "Mg", "Mg", "Mg", "Mg", "Mg", "Ag", "Ag", "Ag", "Ag", "Ag", "Ag"], "positions_angstrom": [[-11.246, 3.188, 5.5], [-8.435, 3.188, 5.5], [-5.624, 3.188, 5.5], [-2.812, 3.188, 5.5], [-0.001, 3.188, 5.5], [-9.841, 4.258, 6.016], [-7.029, 4.258, 6.016], [-4.218, 4.258, 6.016], [-1.407, 4.258, 6.016], [-12.652, 4.258, 6.016], [-11.246, 1.312, 6.072], [-8.435, 1.312, 6.072], [-5.624, 1.312, 6.072], [-2.812, 1.312, 6.072], [-0.001, 1.312, 6.072], [-11.246, 5.479, 6.495], [-8.435, 5.479, 6.495], [-5.623, 5.479, 6.495], [-2.812, 5.479, 6.495], [-0.001, 5.479, 6.495], [-9.84, 3.852, 7.828], [-7.028, 3.852, 7.828], [-4.217, 3.852, 7.828], [-1.406, 3.852, 7.828], [-12.651, 3.852, 7.828], [-11.245, 5.004, 8.325], [-8.434, 5.004, 8.325], [-5.623, 5.004, 8.325], [-2.811, 5.004, 8.325], [0.0, 5.004, 8.325], [-9.839, 1.933, 8.358], [-7.028, 1.933, 8.358], [-4.217, 1.933, 8.358], [-1.405, 1.933, 8.358], [-12.651, 1.933, 8.358], [-9.84, 0.008, 8.867], [-7.028, 0.008, 8.867], [-4.217, 0.008, 8.867], [-1.406, 0.008, 8.867], [-12.651, 0.008, 8.867], [-11.248, 4.506, 10.163], [-8.435, 4.498, 10.162], [-5.621, 4.506, 10.163], [-2.809, 4.51, 10.17], [-0.004, 4.51, 10.17], [-9.839, 5.648, 10.695], [-7.03, 5.648, 10.695], [-4.215, 5.657, 10.699], [-1.406, 5.662, 10.714], [-12.654, 5.657, 10.699], [-11.243, 2.573, 10.669], [-8.435, 2.564, 10.67], [-5.626, 2.574, 10.669], [-2.815, 2.577, 10.68], [-14.054, 2.577, 10.68], [-11.24, 0.659, 11.18], [-8.435, 0.653, 11.212], [-5.63, 0.659, 11.181], [-2.814, 0.666, 11.218], [0.001, 0.666, 11.218], [-9.837, 5.135, 12.521], [-7.034, 5.135, 12.522], [-4.214, 5.159, 12.523], [-1.407, 5.167, 12.569], [-12.657, 5.158, 12.523], [-11.251, 0.13, 13.076], [-8.436, 0.125, 13.101], [-5.619, 0.131, 13.076], [-2.841, 0.168, 13.126], [0.026, 0.167, 13.127], [-9.827, 3.186, 13.014], [-7.045, 3.186, 13.014], [-4.244, 3.218, 13.023], [-1.406, 3.192, 13.004], [-12.627, 3.217, 13.023], [-9.84, 1.262, 13.611], [-7.032, 1.262, 13.609], [-4.276, 1.303, 13.631], [-1.407, 1.288, 13.586], [-12.595, 1.301, 13.632], [-19.907, 7.85, 15.121], [-15.478, 7.846, 15.466], [-25.093, 7.846, 15.117], [-20.171, 4.673, 15.123], [-15.475, 4.82, 15.045], [-24.84, 4.667, 15.123], [-22.507, 6.236, 15.746], [-17.794, 6.158, 15.714], [-13.159, 6.159, 15.717], [-22.502, 9.404, 15.576], [-17.717, 9.49, 15.737], [-13.236, 9.487, 15.732], [-22.509, 7.84, 17.959], [-17.815, 7.829, 17.951], [-13.145, 7.829, 17.951], [-22.509, 4.734, 17.974], [-17.866, 4.755, 18.038], [-13.096, 4.754, 18.037], [-20.15, 6.295, 17.582], [-15.481, 6.236, 17.735], [-24.865, 6.294, 17.581], [-20.177, 9.333, 17.594], [-15.48, 9.41, 17.759], [-24.84, 9.332, 17.592], [-20.17, 7.827, 20.274], [-15.484, 7.827, 20.274], [-24.856, 7.827, 20.274], [-20.17, 4.757, 20.274], [-15.484, 4.757, 20.274], [-24.856, 4.757, 20.274], [-22.513, 6.292, 20.274], [-17.827, 6.292, 20.274], [-13.142, 6.292, 20.274], [-22.513, 9.362, 20.274], [-17.827, 9.362, 20.274], [-13.142, 9.362, 20.274], [-22.513, 7.827, 22.599], [-17.827, 7.827, 22.599], [-13.142, 7.827, 22.599], [-22.513, 4.757, 22.599], [-17.827, 4.757, 22.599], [-13.142, 4.757, 22.599], [-20.17, 6.292, 22.599], [-15.484, 6.292, 22.599], [-24.856, 6.292, 22.599], [-20.17, 9.362, 22.599], [-15.484, 9.362, 22.599], [-24.856, 9.362, 22.599]]}, "work_of_adhesion_is_capped": "The calculated work to part is larger than the metal's own work of cohesion, so the work of adhesion is the latter. The work to part is the interface's, and a margin of under about 0.1 J/m² doesn't settle which would break first.", "notes_on_the_results": {"warnings": ["By PET-MAD's energies of known phases, these two would react, by 0.80 eV an atom. This is their contact before any new phase has grown."]}, "run_times": ["search of a film's placings with PET-MAD (128 atoms): 111 s on 16 vCPUs (AMD EPYC).", "r²SCAN+rVV10 relaxation of a slab, 5 runs (48 to 128 atoms): 53 to 775 s each on 16 vCPUs (Intel Xeon)."]}